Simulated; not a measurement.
{"formula": "HfTi2C3", "space_group": "Immm", "property": "relaxed structure and formation energy", "method": {"name": "r²SCAN", "program": "dft", "known_error": "On alloys and other crystals with few anions or none in our tests, it missed measured formation enthalpies by 0.05 eV per atom and volumes by 1.5% on average. Its competing phases and elements may have used one too. Put on one zero, their energies agreed within 0.13 meV per atom in nine of ten, but about one magnetic run in fifty ended in another state."}, "notes": ["A learned potential took the relaxation's first steps, and DFT finished it. No distortion of lower symmetry was looked for, except any that an order of spins or orbitals brings, so the crystal may be unstable against one.", "The values with spin–orbit coupling rest on a further run, with no atom moved. All the others leave it out.", "The hull is built from a list of measured and predicted phases of these elements, in the same method. Most of those were relaxed by a learned potential and then loosely by DFT, which in a few left the potential's cell as it was.", "In our tests the cohesive energies of 22 transition metals missed by 0.4 eV per atom on average, and a compound carries its elements' errors in proportion.", "The states at the Fermi level are averaged over about 0.1 eV.", "A label such as C1 counts that element's sites, in the structure's order.", "The formation energy is relative to hcp Hf, ω-Ti (lower in r²SCAN than its usual form) and graphite.", "Our list of phases has no other structure of this formula, so none was compared."], "structure": {"cell": {"a": 3.142, "b": 4.451, "c": 9.411}, "sites": [["Hf", "2a", 0, 0, 0], ["Ti", "4i", 0, 0, 0.3326], ["C", "2d", 0.5, 0, 0.5], ["C", "4j", 0.5, 0, 0.173]], "relaxed_in": "r²SCAN", "before_relaxation": {"source": "a calculated one from the Alexandria database", "space_group": "Immm", "cell": {"a": 3.152, "b": 4.457, "c": 9.427}, "sites": [["Hf", "2a", 0, 0, 0], ["Ti", "4i", 0, 0, 0.3327], ["C", "2d", 0.5, 0, 0.5], ["C", "4j", 0.5, 0, 0.1731]]}}, "values": {"formation_energy_eV_per_atom": -0.966, "energy_above_hull_meV_per_atom": 49, "cohesive_energy_eV_per_atom": 7.4, "band_gap_eV": 0.0, "states_at_fermi_level_per_eV_per_atom": 0.13, "unenhanced_sommerfeld_coefficient_mJ_per_K2_per_mol_of_atoms": 0.31, "density_g_per_cm3": 7.83, "volume_Å3_per_atom": 10.97, "magnetic_order": "none", "formation_energy_with_spin_orbit_eV_per_atom": -0.968, "band_gap_with_spin_orbit_eV": 0.0, "states_at_fermi_level_with_spin_orbit_per_eV_per_atom": 0.13, "dimensions_of_bonding": 3, "is_polar": false, "nearest_neighbours_Å": {"Ti–C": 2.17, "Hf–C": 2.23}, "neighbours": {"Hf": "6 C (2 at 2.23 and 4 at 2.26 Å), 10 Ti (2 at 3.13 and 8 at 3.15 Å) and 2 Hf at 3.14 Å [HfC₆ octahedron]", "Ti": "6 C (2 at 2.17, 2 at 2.22 and 2 at 2.23 Å), 5 Hf (1 at 3.13 and 4 at 3.15 Å) and 7 Ti (6 at 3.14 and 1 at 3.15 Å) [TiC₆ octahedron]", "C1": "4 Ti at 2.22 Å and 2 Hf at 2.23 Å", "C2": "4 Ti (2 at 2.17 and 2 at 2.23 Å) and 2 Hf at 2.26 Å"}, "lowest_mixture_of_other_formulas": [{"formula": "TiC", "space_group": "Fm-3m", "share_of_atoms": 0.667, "formation_energy_eV_per_atom": -0.98, "structure_is_from": "the Materials Project"}, {"formula": "HfC", "space_group": "Fm-3m", "share_of_atoms": 0.333, "formation_energy_eV_per_atom": -1.086, "structure_is_from": "the Materials Project"}], "energy_above_that_mixture_meV_per_atom": 49}, "notes_on_the_results": {"notes": ["No lower state came from starting with parallel spins.", "Its electrons could fill whole bands, but these overlap the next by at least 1.45 eV."]}, "run_times": {"relaxation_and_ground_state": ["The learned potential PET-MAD, first guess at the structure, which DFT may not use (6 atoms): 11 s on 4 vCPUs (Intel Xeon).", "r²SCAN single point, 4 runs (6 atoms): from 3 s (480 k-points, light settings) to 12 s (480 k-points, spin-polarised, light settings) on 4 vCPUs, summing to 39 s.", "r²SCAN single point (6 atoms, 480 k-points, spin-polarised, light settings): 6 s on 16 vCPUs (Intel Xeon).", "r²SCAN relaxation (6 atoms, 560 k-points, 5 steps): 16 s on 4 vCPUs (Intel Xeon Platinum 8488C).", "r²SCAN relaxation (6 atoms, 1,296 k-points, 4 steps): 10 s on 16 vCPUs (AMD EPYC).", "r²SCAN single point with band energies (6 atoms, 648 k-points, bands at 478 k-points): 13 s on 4 vCPUs (Intel Xeon 6975P-C).", "r²SCAN single point with density of states (6 atoms, 243 k-points, 1,944-point k-mesh for the density of states): 7 s on 4 vCPUs (Intel Xeon 6975P-C).", "r²SCAN+SOC single point with density of states (6 atoms, 243 k-points, 1,944-point k-mesh for the density of states): 76 s on 4 vCPUs (AMD EPYC 7R43).", "Together these used 15 vCPU-minutes."]}}